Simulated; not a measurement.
{"formula": "Cs4Na2ScGaF12", "space_group": "R-3m", "property": "effective masses", "method": {"name": "r²SCAN without spin–orbit coupling or phonons, as the bare bands' conductivity masses, averaged over each edge's carriers at 300 K", "program": "The DFT code and BoltzTraP2 26.3.1"}, "notes": ["A carrier's mass is the harmonic mean over directions.", "The distance to the next band is the least at one k-point, among the states within 0.1 eV of the edge.", "A density-of-states mass gives the effective density of states at 300 K, and can lie under the conductivity mass where a band isn't parabolic.", "Values are capped at 50 mₑ. A heavier mass is only rough, and the interpolation's noise can make it far too light.", "The remaining notes are on the crystal's structure and ground state.", "The gap of a halide in r²SCAN is typically 25 to 35% too narrow, by our tests."], "caution": "Some of these results are doubtful; see the notes after them.", "values": {"electron_mass_mₑ": 3.0, "electron_masses_by_direction_mₑ": {"in the ab plane": 3.0, "along c": 3.1}, "electron_density_of_states_mass_mₑ": 1.5, "effective_density_of_conduction_states_at_300_K_per_cm3": 4.7e+19, "conduction_bottom_at": "Γ", "distance_to_the_next_conduction_band_eV": 0.04, "hole_mass_mₑ": "over 50", "hole_masses_by_direction_mₑ": {"in the ab plane": "over 50", "along c": "over 50"}, "hole_density_of_states_mass_mₑ": 26, "effective_density_of_valence_states_at_300_K_per_cm3": 3.4e+21, "valence_top_at": "Γ", "distance_to_the_next_valence_band_eV": 0.05}, "structure": {"cell": {"a": 6.291, "c": 30.634}, "sites": [["Cs", "6c", 0, 0, 0.1288], ["Cs", "6c", 0, 0, 0.2808], ["Na", "6c", 0, 0, 0.405], ["Sc", "3a", 0, 0, 0], ["Ga", "3b", 0, 0, 0.5], ["F", "18h", 0.1404, 0.8596, 0.4629], ["F", "18h", 0.1525, 0.8475, 0.0377]], "relaxed_in": "r²SCAN", "starting_structure": "a calculated one from the Materials Project"}, "ground_state": {"method": "r²SCAN", "program": "dft", "energy_above_hull_meV_per_atom": 0, "magnetic_order": "none"}, "notes_on_the_results": {"notes": ["Holes, whose edge lies at Γ: 51 mₑ in the ab plane and 330 along c, with a harmonic mean of 71. Their density-of-states mass, with all bands and valleys, is 26.5 mₑ. At the edge's own wavevector, the next band lies 0.06 eV lower. Among the states within 0.1 eV of the edge, that vertical distance falls to about 0.05 eV."], "on_the_method": {"known_error": "We have no test on bands as narrow as its electrons' and holes', whose masses depend strongly on the functional, and whose real carriers often hop as small polarons."}}, "run_times": {"this_property": ["r²SCAN single point with band energies, 5 runs (20 atoms, 32 k-points): from 6 s (bands at 28 k-points) to 23 s (bands at 320 k-points) on 16 vCPUs (AMD EPYC), summing to 67 s.", "BoltzTraP2, band interpolation and Boltzmann transport (20 atoms, 18 bands, 123 irreducible k-points): 5 s on 4 vCPUs (Intel Xeon).", "Together these used 18 vCPU-minutes."]}}